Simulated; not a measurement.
{"formula": "AgGaTe2", "space_group": "I-42d", "property": "the optical frequencies, with the atoms that move in each", "method": {"name": "lattice dynamics at Γ, starting from the crystal as relaxed in B3LYP", "program": "our DFT code", "run_in": "B3LYP", "as_run": ["Our DFT code calculated the vibrations at Γ by perturbation theory in B3LYP, for the relaxed crystal. The force constants come from a coarser k-mesh than usual, and are corrected by the change that r²SCAN shows between the two."], "in_general": "The harmonic frequencies at the zone centre of the primitive cell are calculated in the ground state's own method and magnetic order, for a metal or an insulator. They leave out the longitudinal shift, anharmonicity and the rest of the zone, so they can't show that a crystal is stable. Against 15 or more crystals' measurements, r²SCAN's and HSE06's highest frequency was typically 2 or 3% off, more if soft. Our DFT code gives the force constants, or VASP the forces on displaced atoms, from which our own scripts take them. The scripts impose the crystal's symmetry and the acoustic sum rule, and find the modes."}, "notes": ["Our DFT code calculated the vibrations at Γ by perturbation theory in B3LYP, for the relaxed crystal. The force constants come from a coarser k-mesh than usual, and are corrected by the change that r²SCAN shows between the two."], "values": {"lowest_optical_vibration_at_Γ_in_cm⁻¹": 36, "highest_vibration_at_Γ_without_the_longitudinal_shift_in_cm⁻¹": 191}, "structure": {"cell": {"a": 6.504, "c": 12.371}, "sites": [["Ag", "4a", 0, 0, 0], ["Ga", "4b", 0, 0, 0.5], ["Te", "8d", 0.2731, 0.25, 0.125]], "relaxed_in": "B3LYP", "starting_structure": "a measured one from the Crystallography Open Database"}, "notes_on_the_results": {"notes": ["Optical vibrations at Γ in cm⁻¹, each with the element that has the largest share of its kinetic energy: 36 (×2, 60% Ag), 53 (49% Ag), 56 (75% Ag), 67 (×2, 40% Te), 101 (×2, 48% Ag), 112 (100% Te), 118 (100% Te), 118 (×2, 64% Te), 119 (68% Te), 121 (63% Te), 132 (100% Te), 178 (×2, 59% Ga), 180 (56% Ga), 189 (80% Ga), 191 (×2, 78% Ga). In a polar crystal these are the transverse frequencies.", "Each element's frequency in cm⁻¹, if one of its atoms moved in every primitive cell, all in step, with the other atoms held, as a root mean square over sites and directions: Ag 77, Ga 158 and Te 115. The root mean square of all the frequencies at Γ, with the three acoustic ones as zero, is 120 cm⁻¹."]}, "run_times": {"this_calculation": ["Our DFT code, B3LYP DFPT Γ-point phonons with their ground state (8 atoms, 16 k-points): 4.9 min on 16 vCPUs (AMD EPYC).", "Our DFT code, r²SCAN DFPT Γ-point phonons with their ground state (8 atoms, 16 k-points): 96 s on 4 vCPUs (AMD EPYC).", "Our DFT code, r²SCAN DFPT Γ-point phonons with their ground state (8 atoms, 147 k-points): 2.4 min on 16 vCPUs (AMD EPYC).", "Together these used 2.1 vCPU-hours."]}}